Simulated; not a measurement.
{"series": "Zn(C2H5)(acac)* → Zn(C2H5)* + acac* (acac is acetylacetonate, C5H7O2), on the clean faces of conductors", "what_changes": "the face", "about": "These values are gathered from the members' own records, and the series may have further members that aren't given here. A pair of members is compared in the methods that have both. The methods disagree on it if two put it in opposite orders, each by more than any stated margin, and it's otherwise too close to tell if one is within that margin. Signs are counted likewise. A percentage is null where the mean size is within the margin. Agreement between methods doesn't show that they're right.", "quantities": [{"quantity": "the reaction's energy, in eV", "methods_and_checks": ["Plane-wave PAW DFT. rev-vdW-DF2 made the structures and vibrations, from starts that learned potentials proposed, and r²SCAN+rVV10, optB88-vdW and RPBE are single points on those structures. optB88-vdW is close kin to rev-vdW-DF2, so their agreement shows little, and RPBE has no dispersion, so it binds large fragments too weakly. A star marks what is adsorbed. Each fragment is alone in its cell on a clean face, where a film that grows is crowded and rough. Energies are electronic, with no zero-point energy unless they say so. Against 9 binding energies of H, O and small molecules on Ru, Rh and Ir, derived from measurements, the mean absolute error was 0.33 eV (29% of the mean size) in rev-vdW-DF2, 0.49 (43%) in r²SCAN+rVV10, 0.33 (29%) in optB88-vdW and 0.29 (25%) in RPBE. In rev-vdW-DF2, all of them were too strong. RPBE's error is mostly that of NH₃ and two alkanes, which it binds too weakly or not at all. In rev-vdW-DF2, 7 differences between them of over 0.2 eV (0.61 on average) were 25% off, and 100% had the right sign. So rev-vdW-DF2 missed our pass mark (0.2 eV and 25%, with differences under 50% off and 85% right in sign). Trends between faces are barely tested. No measured case had a halogen, a precursor or a large ligand, or was on Mo or a compound. In all 26 whole reactions that were checked against tabulated enthalpies (of metal halides, carbonyls and RuO₄), all four methods put the way from the gaseous precursor to the film too far uphill, by a mean 1.6 to 1.9 eV a molecule (47% to 57% of the mean size). Their spread doesn't show this error, and how it's shared among the steps is unknown."], "members": [{"member": "Co(0001)", "rev-vdW-DF2": -0.45, "r²SCAN+rVV10": -0.67, "optB88-vdW": -0.47, "RPBE": -0.65}, {"member": "Cu(111)", "rev-vdW-DF2": 0.29, "r²SCAN+rVV10": 0.26, "optB88-vdW": 0.32, "RPBE": 0.04}, {"member": "Ir(111)", "rev-vdW-DF2": 0.16, "r²SCAN+rVV10": 0.41, "optB88-vdW": 0.16, "RPBE": -0.3}, {"member": "Mo(110)", "rev-vdW-DF2": -0.43, "r²SCAN+rVV10": -0.32, "optB88-vdW": -0.51, "RPBE": -0.66}, {"member": "Ni(111)", "rev-vdW-DF2": -0.14, "r²SCAN+rVV10": -0.14, "optB88-vdW": -0.1, "RPBE": -0.35}, {"member": "Pt(111)", "note": "Zn(C2H5)(acac)* is 0.42 eV higher in rev-vdW-DF2 in the lowest pose found with no bond past the usual limit. Zn(C2H5)(acac)* has a pose 0.32 eV lower in rev-vdW-DF2 that counts as broken, though its Zn–C distance is only 2.66 Å, so its energy depends on where a bond is taken to end.", "rev-vdW-DF2": 0.48, "r²SCAN+rVV10": 0.72, "optB88-vdW": 0.51, "RPBE": 0.06}, {"member": "Rh(111)", "rev-vdW-DF2": 0.02, "r²SCAN+rVV10": 0.21, "optB88-vdW": 0.05, "RPBE": -0.28}, {"member": "Ru(0001)", "rev-vdW-DF2": -0.2, "r²SCAN+rVV10": 0.06, "optB88-vdW": -0.24, "RPBE": -0.55}], "agreement": {"margin": 0.05, "all methods but RPBE": {"on_each_member's_sign": {"agree": 6, "disagree": 1, "too_close_to_tell": 1}, "on_each_pair's_order": {"agree": 24, "disagree": 2, "too_close_to_tell": 2}}, "all methods": {"on_each_member's_sign": {"agree": 4, "disagree": 3, "too_close_to_tell": 1}, "on_each_pair's_order": {"agree": 21, "disagree": 2, "too_close_to_tell": 5}}, "r²SCAN+rVV10 against rev-vdW-DF2": {"on_each_member's_sign": {"agree": 6, "disagree": 1, "too_close_to_tell": 1}, "on_each_pair's_order": {"agree": 24, "disagree": 2, "too_close_to_tell": 2}, "mean_difference": 0.1, "mean_absolute_difference_as_percent_of_the_mean_size": 59.9, "mean_absolute_difference_in_changes_between_members_as_percent_of_their_mean_size": 49.0}, "optB88-vdW against rev-vdW-DF2": {"on_each_member's_sign": {"agree": 7, "disagree": 0, "too_close_to_tell": 1}, "on_each_pair's_order": {"agree": 27, "disagree": 0, "too_close_to_tell": 1}, "mean_difference": -0.00125, "mean_absolute_difference_as_percent_of_the_mean_size": 12.4, "mean_absolute_difference_in_changes_between_members_as_percent_of_their_mean_size": 12.1}, "RPBE against rev-vdW-DF2": {"on_each_member's_sign": {"agree": 5, "disagree": 1, "too_close_to_tell": 2}, "on_each_pair's_order": {"agree": 24, "disagree": 0, "too_close_to_tell": 4}, "mean_difference": -0.302, "mean_absolute_difference_as_percent_of_the_mean_size": 111.5, "mean_absolute_difference_in_changes_between_members_as_percent_of_their_mean_size": 28.9}}}, {"quantity": "the barrier, as the rise from the reactants to the highest of them, the top and the products, in eV", "methods_and_checks": ["Plane-wave PAW DFT. rev-vdW-DF2 made the structures and vibrations, from starts that learned potentials proposed, and r²SCAN+rVV10, optB88-vdW and RPBE are single points on those structures. optB88-vdW is close kin to rev-vdW-DF2, so their agreement shows little, and RPBE has no dispersion, so it binds large fragments too weakly. A star marks what is adsorbed. Each fragment is alone in its cell on a clean face, where a film that grows is crowded and rough. Energies are electronic, with no zero-point energy unless they say so. Against 15 barriers of small molecules on Ru, Rh, Ir and NiAl, derived from measurements (three are those of functionals that match molecular beams, one of them RPBE), the mean absolute error was 0.41 eV (46% of the mean size) in rev-vdW-DF2, 0.50 (55%) in r²SCAN+rVV10, 0.35 (39%) in optB88-vdW and 0.16 (18%) in RPBE. On average rev-vdW-DF2 put the 7 from the gas 0.56 eV (77%) too low, the 5 splittings on the surface 0.29 eV (31%) too low and the 3 recombinations 0.28 eV (22%) too high. In rev-vdW-DF2, 29 differences between them of over 0.2 eV (0.87 on average) were 58% off, and 86% had the right sign. So rev-vdW-DF2 missed our pass mark (0.2 eV and 25%, with differences under 50% off and 85% right in sign). RPBE met it. Trends between faces are barely tested. No measured case had a halogen, a precursor or a large ligand, or was on Mo or a silicide. In all 26 whole reactions that were checked against tabulated enthalpies (of metal halides, carbonyls and RuO₄), all four methods put the way from the gaseous precursor to the film too far uphill, by a mean 1.6 to 1.9 eV a molecule (47% to 57% of the mean size). Their spread doesn't show this error, and how it's shared among the steps is unknown."]}]}